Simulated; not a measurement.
{"formula": "Sr3IrZn2", "space_group": "Pnma", "property": "orbital make-up of the electronic states", "method": {"name": "r²SCAN, with Löwdin's projections of the states", "program": "our DFT code", "known_error": "In our tests on 61 crystals, our DFT code and VASP agreed within 0.05 eV on a centre and 1 point on a share nine times in ten, but another choice of orbitals often changes a share by 10 to 60% of itself, and typically moves a centre by 0.1 eV, or by 0.3 for an early metal's d and 0.7 for a metal's p."}, "notes": ["Our DFT code projects the states on free atoms' orbitals, made orthogonal by Löwdin's method, and our own script averages over energy, so counts and shares are approximate.", "A shell's centre is the mean energy of the middle 80% of its filled states, over all its element's atoms, and its marks are the means around their 10% and 90% points. Its count includes its share of the bonds, so a formally empty shell has one too.", "In our tests against measurement (in arXiv:1505.05245 and arXiv:2007.11150), r²SCAN put the d states of Zn and Cd 1.6 to 3.2 eV too high.", "Energies are from the Fermi level, and states are counted down to −12 eV, or −17 for Zn 3d. A shell may have gaps between its marks, so its centre is a mean and needn't be a level. Weight in a distant band can pull a mark far out, and the centre too.", "Densities of states are of both spins, and are converged to about 5%, except beside narrow peaks and in dips. Those at the Fermi level are averaged over about 0.1 eV, so beside a steep edge they take in its tail.", "The rest of the states lies in shells that aren't named, such as most elements' outer s, or in no orbital, as between the atoms. Most metals' empty p shells aren't projected on, so their neighbours' counts and shares take in part of that weight.", "The empty d shell of Sr is projected on for the shares, and not for the counts.", "The d shell of Sr is wide enough to take in part of the neighbours' states, so its weight at the Fermi level can be too high.", "These states are calculated without spin–orbit coupling, which would split Ir 5d."], "values": {"filled_shells": {"Ir 5d": {"electrons_per_atom": 8.8, "centre_eV": -2.15, "lower_mark_eV": -3.3, "upper_mark_eV": -1.3}, "Zn 3d": {"electrons_per_atom": 10.0, "centre_eV": -7.35, "lower_mark_eV": -7.5, "upper_mark_eV": -7.3}}, "states_at_the_fermi_level_per_eV_per_atom": 0.6, "mean_states_per_eV_per_atom_in_ranges_from_the_fermi_level": {"−1.5 to 0 eV": 0.43, "−0.3 to 0 eV": 0.49, "0 to 0.3 eV": 0.7, "0 to 1.5 eV": 0.88}, "shares_at_the_fermi_level_percent": {"Sr 4d": 49, "Ir 5d": 12, "the rest": 38}, "states_at_the_fermi_level_per_eV_per_atom_of_its_element": {"Sr 4d": 0.59, "Ir 5d": 0.44, "Zn 3d": 0.009}}, "structure": {"cell": {"a": 12.685, "b": 4.38, "c": 12.986}, "sites": [["Sr", "4c", 0.0618, 0.25, 0.1276], ["Sr", "4c", 0.2164, 0.25, 0.7933], ["Sr", "4c", 0.3893, 0.25, 0.0488], ["Ir", "4c", 0.1265, 0.25, 0.3673], ["Zn", "4c", 0.289, 0.25, 0.4792], ["Zn", "4c", 0.4619, 0.25, 0.8164]], "relaxed_in": "r²SCAN", "starting_structure": "a calculated one from the Alexandria database"}, "ground_state": {"method": "r²SCAN", "program": "our DFT code", "energy_above_hull_meV_per_atom": 0, "magnetic_order": "none"}, "notes_on_the_results": {"notes": ["Within 1.5 eV of the Fermi level the density of states, per eV and atom and averaged over about 0.1 eV, is highest (1.11) at +0.90 eV. Within 1.5 eV of the Fermi level it is lowest (0.24) at −1.10 eV."]}, "run_times": {"this_property": ["Our DFT code, r²SCAN single point with density of states, 2 runs (24 atoms, 72 k-points, 450-point k-mesh for the density of states): 88 s to 2.0 min each on 16 vCPUs (AMD EPYC).", "Of these, the runs added for the analysis of the shells (methods run: r²SCAN) used 23 vCPU-minutes.", "Of these, the runs added for the analysis of the Fermi level (methods run: r²SCAN) used 33 vCPU-minutes.", "A calculation may also rest on runs that weren't added for it."]}}